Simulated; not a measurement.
{"formula": "ScCr6GaGe5", "space_group": "Pm", "property": "orbital make-up of the electronic states", "method": {"name": "r²SCAN, with Löwdin's projections of the states", "program": "our DFT code", "known_error": "In our tests on 61 crystals, our DFT code and VASP agreed within 0.05 eV on a centre and 1 point on a share nine times in ten, but another choice of orbitals often changes a share by 10 to 60% of itself, and typically moves a centre by 0.1 eV, or by 0.3 for an early metal's d and 0.7 for a metal's p."}, "notes": ["Our DFT code projects the states on free atoms' orbitals, made orthogonal by Löwdin's method, and our own script averages over energy, so counts and shares are approximate.", "A shell's centre is the mean energy of the middle 80% of its filled states, over all its element's atoms, and its marks are the means around their 10% and 90% points. Its count includes its share of the bonds, so a formally empty shell has one too.", "Energies are from the Fermi level, and states are counted down to −17 eV. A shell may have gaps between its marks, so its centre is a mean and needn't be a level. Weight in a distant band can pull a mark far out, and the centre too.", "Densities of states are of both spins, and are converged to about 5%, except beside narrow peaks and in dips. Those at the Fermi level are averaged over about 0.1 eV, so beside a steep edge they take in its tail.", "The rest of the states lies in shells that aren't named, such as most elements' outer s, or in no orbital, as between the atoms. Most metals' empty p shells aren't projected on, so their neighbours' counts and shares take in part of that weight.", "The d shell of Sc is wide enough to take in part of the neighbours' states, so its weight in the filled states and at the Fermi level can be too high.", "The remaining notes are on the crystal's structure and ground state.", "r²SCAN puts the magnetic metals Cr, Fe and Co too low in energy beside many of their compounds, so one that has been made can seem unstable, most of all where that element is among its competing phases.", "r²SCAN can give a metal moments that are too large, or that the real one lacks, and can choose the wrong order.", "r²SCAN's large moments on Cr made several metals' volumes over 5% too large in our tests."], "caution": "The crystal's structure or ground state is in some doubt; see the notes after the results.", "values": {"filled_shells": {"Sc 3d": {"electrons_per_atom": 1.9, "centre_eV": -2.26, "lower_mark_eV": -6.8, "upper_mark_eV": -0.5}, "Cr 3d": {"electrons_per_atom": 5.1, "centre_eV": -2.28, "lower_mark_eV": -4.6, "upper_mark_eV": -0.7}, "Ga 4s": {"electrons_per_atom": 1.2, "centre_eV": -6.4, "lower_mark_eV": -9.2, "upper_mark_eV": -2.5}, "Ga 4p": {"electrons_per_atom": 2.1, "centre_eV": -3.54, "lower_mark_eV": -9.5, "upper_mark_eV": -0.9}, "Ge 4s": {"electrons_per_atom": 1.4, "centre_eV": -8.97, "lower_mark_eV": -11.1, "upper_mark_eV": -4.2}, "Ge 4p": {"electrons_per_atom": 2.9, "centre_eV": -3.42, "lower_mark_eV": -6.9, "upper_mark_eV": -1.1}}, "states_at_the_fermi_level_per_eV_per_atom": 0.3, "mean_states_per_eV_per_atom_in_ranges_from_the_fermi_level": {"−1.5 to 0 eV": 0.6, "−0.3 to 0 eV": 0.47, "0 to 0.3 eV": 0.35, "0 to 1.5 eV": 0.67}, "shares_at_the_fermi_level_percent": {"Cr 3d": 63, "Ge 4p": 16, "Sc 3d": 9, "Ga 4p": 5, "Ge 4s": 3, "Ga 4s": 1, "the rest": 5}, "states_at_the_fermi_level_per_eV_per_atom_of_its_element": {"Sc 3d": 0.35, "Cr 3d": 0.41, "Ga 4s": 0.04, "Ga 4p": 0.18, "Ge 4s": 0.02, "Ge 4p": 0.12}}, "structure": {"cell": {"a": 5.191, "b": 8.312, "c": 5.271, "beta": 119.11}, "sites": [["Sc", "1a", 0, 0, 0], ["Cr", "2c", 0.0174, 0.2464, 0.5151], ["Cr", "2c", 0.474, 0.2485, 0.0021], ["Cr", "2c", 0.5024, 0.2472, 0.4849], ["Ga", "1b", 0.6861, 0.5, 0.3325], ["Ge", "1a", 0.3476, 0, 0.6761], ["Ge", "1a", 0.6749, 0, 0.3272], ["Ge", "1b", 0.3451, 0.5, 0.6696], ["Ge", "2c", 0.9771, 0.3421, 0.0013]], "relaxed_in": "r²SCAN", "starting_structure": "a calculated one, made by putting other elements into a structure from the Materials Project or the Crystallography Open Database and relaxing it with the learned potential PET-OMat"}, "ground_state": {"method": "r²SCAN", "program": "our DFT code", "energy_above_hull_meV_per_atom": 16, "magnetic_order": "antiferromagnetic"}, "notes_on_the_results": {"notes": ["Within 1.5 eV of the Fermi level the density of states, per eV and atom and averaged over about 0.1 eV, is highest (1.02) at +1.40 eV. Within 1.5 eV of the Fermi level it is lowest (0.30) at the Fermi level.", "The remaining notes are on the crystal's structure and ground state.", "The crystal's relaxation began in space group P-6m2 with 13 atoms in the primitive cell, and didn't keep that symmetry.", "A non-collinear magnetic order, of which none was calculated, is likely to be lower."]}, "run_times": {"this_property": ["Our DFT code, r²SCAN single point with density of states (26 atoms, 140 k-points, 728-point k-mesh for the density of states, spin-polarised): 6.3 min on 16 vCPUs (AMD EPYC)."]}}